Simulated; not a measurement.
{"formula": "Ba2Hf3O8", "space_group": "C2/m", "property": "point defect", "of": {"defect": "O vacancy", "site": ["O", "8j", 0.0947, 0.2153, 0.8855]}, "method": {"name": "DD-RSH-CAM supercell at one k-point, with the atoms held where r²SCAN left them after a search in PBEsol, and corrected for its size", "program": "VASP 6.6.1, with our DFT code for the band gap and the permittivities, and pydefect 0.10.1 for the correction", "known_error": "Seven anion vacancies' levels were 0.2 eV from measured ones on average."}, "notes": ["The remaining notes are on the crystal's structure and ground state.", "The gap in r²SCAN is typically 20 to 30% too narrow, by our tests."], "caution": "Some of these results are doubtful; see the notes after them.", "structure": {"cell": {"a": 12.556, "b": 6.561, "c": 5.521, "beta": 110.33}, "sites": [["Ba", "4i", 0.2811, 0, 0.8343], ["Hf", "2a", 0, 0, 0], ["Hf", "4h", 0, 0.2616, 0.5], ["O", "4i", 0.0907, 0, 0.402], ["O", "4i", 0.3995, 0, 0.5268], ["O", "8j", 0.0947, 0.2153, 0.8855]], "relaxed_in": "r²SCAN", "starting_structure": "a calculated one from the Alexandria database"}, "values": {"host_band_gap_eV": 7.26, "stable_charges": [2, 1, 0, -1, -2], "transition_levels": [{"charges": "+2/+1", "above_valence_band_eV": 4.47, "below_conduction_band_eV": 2.8}, {"charges": "+1/0", "above_valence_band_eV": 5.55, "below_conduction_band_eV": 1.72}, {"charges": "0/-1", "above_valence_band_eV": 6.71, "below_conduction_band_eV": 0.56}, {"charges": "-1/-2", "above_valence_band_eV": 7.1, "below_conduction_band_eV": 0.16}]}, "ground_state": {"method": "r²SCAN", "program": "our DFT code", "energy_above_hull_meV_per_atom": 104, "magnetic_order": "none"}, "notes_on_the_results": {"notes": ["Charges from +2 to −2 were calculated, in a supercell of 65 atoms whose images lie 10.2 Å apart. There, at one mean-value k-point, away from Γ, VASP relaxed 13 defect structures with PBEsol, and then, with r²SCAN, the best at each charge that the defect held. A relaxation stops, often at its first step in the second functional, once it is predicted to gain under 4 meV more in the first or 8 meV in the second, and that gain is counted. One that runs out of steps may have up to 50 meV left. The size correction (after Kumagai and Oba) uses a static permittivity of 11.3 to 19.7 by axis. Of three sites it is on the one that is lowest at a charge of +2, by 0.15 and 0.39 eV in PBEsol. Its other charges were started only there, and on another site its levels may differ.", "VASP then ran DD-RSH-CAM on five of the defect's structures and on the perfect cell, with the atoms held. Those are the states that were stable in r²SCAN or might become so, and the hybrid hasn't tested any other charge. The valence-band top is the perfect cell's highest level, moved by r²SCAN's step from its k-point to the true top, and the gap of 7.3 eV is DD-RSH-CAM's by our DFT code. These values leave out spin–orbit coupling, which hardly changes the ground state's gap. DD-RSH-CAM's share of exact exchange falls from 100% at short range to 28% at long range, which is the inverse of the crystal's electronic permittivity, and is half way between at 0.3 Å. Where a band edge is made of d levels whose shell isn't full, DD-RSH-CAM's gap can be far too wide: by 1 to 3 eV in the monoxides from MnO to NiO (Liu et al., 2020, J. Phys.: Condens. Matter 32, 015502). In our tests it is 0.7 eV too wide in TiO₂, whose shell is empty, and in LiCoO₂, whose cobalt has no moment, it is 6.5 eV where HSE06 gives 4.2.", "As the Fermi level rises through the gap, the defect's charge goes from +2 to +1, then 0, then −1, then −2. (+2/+1) lies 4.47 eV above the valence-band top and 2.80 eV below the conduction-band bottom. (+1/0) lies 5.55 eV above the valence-band top and 1.72 eV below the conduction-band bottom. (0/−1) lies 6.71 eV above the valence-band top and 0.56 eV below the conduction-band bottom. (−1/−2) lies 7.10 eV above the valence-band top and 0.16 eV below the conduction-band bottom.", "Counting from the valence-band top, the study from r²SCAN's energies, in HSE06's gap of 5.7 eV, has (+2/+1) at 3.37 eV; (+1/0) at 4.43 eV; (0/−1) at 5.41 eV. That puts (+2/+1) 2.33 eV, (+1/0) 1.28 eV and (0/−1) 0.29 eV below HSE06's conduction-band bottom.", "At a charge of +2, its 2 nearest Hf (at first 2.07 Å away) move about 0.3 Å outwards. At a charge of +1, with one unpaired electron and 55% of the atoms' spin on two Hf, its 2 nearest Hf (at first 2.07 Å away) move about 0.15 Å outwards. At a charge of 0, its 2 nearest Hf (at first 2.07 Å away) move by under 0.05 Å on average. At a charge of −1, with one unpaired electron and 72% of the atoms' spin on two Hf, its 2 nearest Hf (at first 2.07 Å away) move about 0.05 Å inwards. At a charge of −2, its 2 nearest Hf (at first 2.07 Å away) move about 0.05 Å inwards.", "That near the conduction-band bottom, and at so high a charge, (−1/−2) may not lie in the gap at all, given the error of the correction for the cell's size.", "In the study in r²SCAN, the last electron at a charge of −1 and −2 is bound hardly more deeply, if at all, than one that traps itself in the perfect crystal, which gains 0.40 eV with its self-interaction avoided. So it may belong or pass to the host, and those charges may not be stable."]}, "run_times": {"this_property": ["Our DFT code, r²SCAN DFPT permittivity and Born charges with their ground state (13 atoms, 48 k-points, further k-points of its own for the field's response): 50 s on 4 vCPUs (Intel Xeon Platinum 8488C).", "Our DFT code, RPA@r²SCAN dielectric matrix at one q-point with its ground state (13 atoms, 4 k-points, 890 empty bands, 150 eV screening cutoff): 35 s on 16 vCPUs (Intel Xeon).", "Our DFT code, DD-RSH-CAM single point (13 atoms, 30 k-points): 53 s on 16 vCPUs (Intel Xeon).", "Our DFT code, DD-RSH-CAM's screened stand-in single point with band energies (13 atoms, 30 k-points, bands at 5 k-points): 2.1 min on 16 vCPUs (Intel Xeon).", "Our DFT code, r²SCAN single point (13 atoms, 48 k-points): 9 s on 4 vCPUs (Intel Xeon Platinum 8375C).", "Our DFT code, HSE06 single point with band energies (13 atoms, 30 k-points, bands at 5 k-points): 1.7 min on 16 vCPUs (Intel Xeon).", "Our DFT code, r²SCAN single point with band energies (13 atoms, 100 k-points, bands at 4 k-points): 18 s on 4 vCPUs (Intel Xeon).", "Our DFT code, r²SCAN DFPT Γ-point phonons, permittivity and Born charges with their ground state (13 atoms, 48 k-points, further k-points of its own for the field's response): 4 s on one H100 GPU.", "pydefect, finite-size charge corrections, 19 runs: 1 to 4 s each on 4 vCPUs, summing to 42 s.", "Its runs, timed or not, include those on the perfect crystal, and the semilocal search for the defect's structures."]}}